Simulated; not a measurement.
{"formula": "Rb2Np3O8(TeO3)2", "space_group": "P-1", "property": "effective masses", "method": {"name": "r²SCAN without spin–orbit coupling or phonons, as the bare bands' conductivity masses, averaged over each edge's carriers at 300 K", "program": "The DFT code and BoltzTraP2 26.3.1"}, "notes": ["A carrier's mass is the harmonic mean over directions.", "The distance to the next band is the least at one k-point, among the states within 0.1 eV of the edge.", "The moments are held in their order, which a real crystal may have lost at 300 K. Another order, even of nearly the same energy, can halve or double a heavy mass.", "Values are capped at 50 mₑ. A heavier mass is only rough, and the interpolation's noise can make it far too light.", "In reality an actinide's 5f bands are much changed by spin–orbit coupling and by correlation, which are left out, so the figures for any edge that is made of them are only a rough guide.", "The remaining notes are on the crystal's structure and ground state.", "A partly filled 5f shell has several states in r²SCAN, and a calculation can end in one that is up to 0.1 eV per atom above the lowest, with another gap and another ranking of the magnetic orders.", "The ground state's moments on neptunium are the spins alone, without the orbital moments that spin–orbit coupling brings. The real moments on neptunium, and their order, may be quite different, or they may vanish.", "r²SCAN puts the filled 5f levels of neptunium too high and the empty ones too low, so the real gap may be much wider than r²SCAN's, as it was by 1.5 to 2 eV in our tests of three dioxides.", "With spin–orbit coupling a gap in r²SCAN is usually too narrow, so it needn't be nearer the real one than the gap without.", "r²SCAN can choose the wrong magnetic order, or give one to a crystal that really has none."], "caution": "Some of these results are doubtful; see the notes after them.", "values": {"electron_mass_mₑ": 15, "electron_masses_by_direction_mₑ": {"at 12° from [1−1−1]": 7.5, "at 18° from the normal to the bc plane": 15, "at 9° from [01−1]": "over 50"}, "electron_density_of_states_mass_mₑ": 12, "effective_density_of_conduction_states_at_300_K_per_cm3": 1.1e+21, "distance_to_the_next_conduction_band_of_its_spin_eV": 0.01, "hole_mass_mₑ": "over 50", "hole_masses_by_direction_mₑ": {"at 6° from [1−1−1]": "over 50", "at 25° from [101]": "over 50", "at 21° from [01−1]": "over 50"}, "hole_density_of_states_mass_mₑ": 22, "effective_density_of_valence_states_at_300_K_per_cm3": 2.6e+21, "distance_to_the_next_valence_band_of_its_spin_eV": 0.08}, "structure": {"cell": {"a": 6.953, "b": 7.148, "c": 8.223, "alpha": 106.38, "beta": 100.58, "gamma": 99.42}, "sites": [["Rb", "2i", 0.2921, 0.6153, 0.1715], ["Np", "1a", 0, 0, 0], ["Np", "2i", 0.4021, 0.8263, 0.7679], ["Te", "2i", 0.1513, 0.3169, 0.4772], ["O", "2i", 0.03, 0.7794, 0.7443], ["O", "2i", 0.0396, 0.2077, 0.9173], ["O", "2i", 0.1947, 0.5899, 0.4958], ["O", "2i", 0.3189, 0.9921, 0.031], ["O", "2i", 0.3668, 0.2645, 0.3794], ["O", "2i", 0.3855, 0.0294, 0.6844], ["O", "2i", 0.4031, 0.6126, 0.8429]], "relaxed_in": "r²SCAN", "starting_structure": "a guess, made by putting other elements into another crystal's structure, and relaxing or resizing it with learned potentials"}, "ground_state": {"method": "r²SCAN", "program": "dft", "energy_above_hull_meV_per_atom": 0, "magnetic_order": "antiferromagnetic"}, "notes_on_the_results": {"notes": ["Electrons: 7.55 mₑ at 12° from [1−1−1], 15.4 at 18° from the normal to the bc plane and 1100 at 9° from [01−1], with a harmonic mean of 15.1. Their density-of-states mass, with all bands and valleys, is 12.3 mₑ. At the edge's own wavevector, the next band of its spin lies 0.09 eV higher. Among the states within 0.1 eV of the edge, that vertical distance falls to about 0.01 eV.", "Holes: 1300 mₑ at 6° from [1−1−1], 7000 at 25° from [101] and 19000 at 21° from [01−1], with a harmonic mean of 3100. Their density-of-states mass, with all bands and valleys, is 22.0 mₑ. At the edge's own wavevector, the next band of its spin lies 0.08 eV lower. Among the states within 0.1 eV of the edge, that vertical distance is no smaller.", "The gap of these bands, 1.13 eV, is well under HSE06's, 3.37, so their edges may be other states than the real ones, or have other shapes.", "The magnetic cell is twice as large as the crystal's primitive cell. That folds the bands, so the next band can be the same one, brought from another wavevector.", "The remaining notes are on the crystal's structure and ground state.", "The ground state's band edges weren't searched for again with spin–orbit coupling, so its gap with that may be too wide."], "on_the_method": {"known_error": "We have no test on magnets or on bands as narrow as its electrons' and holes', whose masses depend strongly on the functional, and whose real carriers often hop as small polarons."}}, "run_times": {"this_property": ["r²SCAN single point with band energies, 6 runs (42 atoms, 60 k-points, spin-polarised): from 5.1 min (bands at 42 k-points) to 12 min (bands at 160 k-points) on 16 vCPUs (Intel Xeon), summing to 54 min.", "BoltzTraP2, band interpolation and Boltzmann transport (42 atoms, 22 bands, 281 irreducible k-points): 6 s on 4 vCPUs (AMD EPYC).", "Together these used 14 vCPU-hours."]}}